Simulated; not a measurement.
{"material": "amorphous SiO₂/largely crystalline HfO₂ with an oxide layer of 75% Ge and 25% Ti", "family": "dipole layers between amorphous silica and largely crystalline hafnia", "design": {"dopant": "Ge", "codopant": "Ti", "share": 25}, "added_cations_1e14_per_cm2": {"Ge": 5.44, "Ti": 1.81}, "method": "Learned potentials made this structure. NEP89 quenched the two films, and PET-MAD relaxed them, and then, with every mass set to 25 u, melted the middle of the stack at 5000 K, held it at 3200 K for 4.5 ps, cooled it to 1400 K in 9 ps and then to 100 K, and relaxed it. r²SCAN at 500 eV (PAW, Γ point, dipole correction) then relaxed it for up to 12 steps, towards 0.12 eV/Å. Atoms tagged 0 stayed where the potentials put them, and those tagged 2 moved as one body. The undoped stacks' and crystalline oxides' values were calculated beforehand in the DFT code, with the same PAW files. A threshold shift is the vacuum step of a blank, which is the same stack with a layer of HfO₂, less this stack's.", "check_against_measurements": "This method missed its check: for six elements, differences between mean shifts were 0.32 V off, where 0.25 was allowed and predicting no change gives 0.44. That supports a large change's direction, and not its size. The other quantities are unchecked. No measured shift was compared for Ge. Measured with Ti alone, in other stacks: about +0.25 V for 1 nm of its oxide (Maeng et al., Applied Physics Letters 96, 082905, 2010).", "limits": "There is no silicon channel, gate metal or fixed charge, and the layer was put at the interface by hand. The potentials have no explicit long-range electrostatics. PET-MAD's energies favour large dipoles more than r²SCAN's do, so it probably exaggerates differences between layers. The slab's free faces can set its gap. The melt's height is fixed by an assumed volume for each oxide, which the added thickness mostly repeats.", "note": "This is one small glass. Its step scatters from glass to glass by 0.6 to 1.2 V, depending on the layer, so only the mean of many is a prediction. A state's shares are as the DFT code divides it among the atoms, and another division would give other shares.", "zero_of_the_shifts": "The blank only adds HfO₂ to HfO₂, which should shift nothing, yet its vacuum step lies 0.26 ± 0.05 V from that of the stack with no layer, for an unknown cause. So the zero of these shifts is unsure by about that much, and those from the blank were mostly more negative than the measured ones. This layer's mean shift is negative from the blank and positive from the stack with no layer, so the calculation doesn't show which way it moves a threshold.", "threshold_shift_of_all_cells_V": {"mean": -0.03, "standard_error": 0.064, "cells": 124, "mean_from_the_stack_with_no_layer": 0.237}, "left_out_of_the_mean_because": "the gap was under 0.2 eV", "r2SCAN": {"vacuum_step_hafnia_less_silica_eV": 0.825, "slab_gap_eV": 0.051, "highest_filled_state_shares": {"O": 0.96, "Si": 0.0, "Hf": 0.04, "Ge": 0.0, "Ti": 0.0}, "lowest_empty_state_shares": {"O": 0.41, "Si": 0.59, "Hf": 0.0, "Ge": 0.0, "Ti": 0.0}, "threshold_shift_V": -1.621, "largest_force_left_eV_per_angstrom": 0.101, "dopants": {"Ge": {"effective_coordination_number": 4.21, "oxygen_bond_angstrom": 1.773, "share_of_its_oxygens_on_Si": 0.32, "share_of_its_oxygens_on_Hf": 0.6}, "Ti": {"effective_coordination_number": 3.77, "oxygen_bond_angstrom": 1.823, "share_of_its_oxygens_on_Si": 0.12, "share_of_its_oxygens_on_Hf": 0.62}}, "Si_O_Si_bridges": 42, "oxygens_on_one_Si": 11, "O_O_bonds": 0}, "structure_from_the_learned_potentials": {"cell_angstrom": [10.5, 10.5, 29.0], "elements": "O Si O O Si O O O Si O O O Si Si O O Si O O Si Si Si O O O O O O O Si Si O O Si O Si Si O Si O O O O O O O Si O O Si O Si O Si O Si O O O Si O O O Si O O Si Si O O O O O O Hf O O Hf O Hf O Hf O O Hf O O O O O O Hf O O Hf Hf O O Hf O Hf O O O O O O Hf Hf Hf O Hf O Hf Hf O Hf O O O O Hf O O O Hf Hf O O Hf O O O Hf O O Hf O O O Hf O O O O O Ge O O Ge Ti O O Ge O O Ge Ti Ge O O O O O O Ge O O", "tags": "111010011110011110000000011011011100110100001000111110100110100100001011222122221211212122112121111122112111112221121122112212211222121112221221111111111111111111111111", "positions_angstrom": [[0.517, 7.562, 12.346], [9.982, 8.797, 12.119], [5.978, 6.144, 9.137], [5.727, 4.44, 7.357], [2.054, 7.51, 11.81], [9.86, 3.636, 5.958], [4.069, 10.345, 7.696], [7.179, 8.018, 10.346], [0.739, 1.06, 11.931], [6.75, 3.675, 9.576], [5.997, 7.909, 12.721], [3.89, 1.062, 5.354], [5.192, 7.603, 6.142], [6.152, 0.848, 12.033], [1.135, 5.019, 10.342], [3.264, 5.733, 9.074], [1.71, 6.175, 9.313], [2.062, 2.992, 5.706], [9.553, 6.292, 6.116], [6.739, 4.906, 8.515], [4.602, 10.347, 6.151], [10.162, 10.208, 6.583], [0.714, 2.523, 7.894], [4.682, 3.587, 5.269], [3.867, 2.398, 7.612], [8.844, 8.908, 13.287], [9.57, 4.161, 14.436], [0.279, 1.008, 5.786], [8.864, 2.204, 9.085], [8.403, 8.564, 9.453], [3.622, 2.554, 5.992], [1.819, 7.572, 10.162], [4.905, 1.879, 12.242], [5.833, 8.399, 11.147], [6.201, 0.14, 6.318], [4.479, 6.776, 8.985], [2.031, 4.635, 11.693], [0.553, 1.433, 10.349], [4.22, 1.172, 8.638], [3.673, 1.227, 10.078], [7.399, 4.626, 5.381], [4.439, 8.884, 5.444], [8.222, 4.952, 7.828], [5.248, 6.187, 5.347], [7.22, 1.54, 11.035], [1.017, 6.368, 7.823], [5.783, 4.693, 5.765], [9.318, 7.638, 8.451], [1.363, 4.038, 13.024], [1.834, 1.847, 16.85], [5.122, 7.566, 18.089], [3.505, 2.064, 11.521], [0.505, 10.035, 12.274], [8.778, 4.847, 6.282], [5.652, 10.018, 11.249], [7.301, 9.563, 6.821], [8.658, 9.953, 6.042], [10.289, 1.899, 12.926], [2.704, 6.037, 12.142], [10.303, 7.266, 7.207], [7.233, 3.211, 14.254], [10.142, 0.188, 8.137], [4.367, 7.405, 7.512], [7.92, 2.782, 10.266], [7.586, 9.566, 8.424], [0.325, 8.695, 6.553], [10.347, 1.604, 8.905], [0.586, 2.57, 6.278], [8.777, 3.68, 11.264], [6.732, 8.081, 6.419], [9.428, 9.065, 10.597], [4.578, 7.84, 10.239], [8.726, 9.458, 21.716], [5.226, 6.735, 21.915], [1.727, 8.209, 23.301], [9.936, 8.298, 19.046], [3.468, 1.814, 23.725], [10.473, 0.373, 22.195], [5.219, 4.206, 21.719], [10.473, 5.622, 22.202], [4.992, 2.786, 18.24], [5.228, 8.209, 23.306], [2.5, 9.179, 17.492], [1.309, 0.936, 18.047], [6.974, 0.371, 22.202], [3.431, 8.208, 19.794], [6.972, 1.811, 23.73], [6.996, 5.514, 19.992], [10.476, 9.504, 23.668], [1.724, 6.735, 21.913], [8.845, 3.977, 17.805], [8.664, 6.786, 19.35], [1.723, 1.485, 21.909], [8.075, 6.717, 17.422], [8.72, 2.958, 23.306], [5.425, 4.344, 19.606], [3.507, 0.24, 20.083], [4.949, 6.552, 14.938], [8.156, 4.715, 12.809], [4.2, 3.645, 15.331], [1.72, 2.957, 23.302], [6.979, 9.505, 23.678], [0.898, 2.241, 15.542], [6.566, 4.946, 16.405], [3.476, 7.065, 23.725], [8.451, 6.571, 12.278], [3.776, 5.516, 20.111], [8.841, 3.41, 19.662], [8.774, 9.919, 19.505], [5.704, 4.65, 14.551], [10.473, 1.81, 23.726], [3.474, 5.622, 22.2], [8.725, 6.736, 21.914], [8.783, 5.078, 16.201], [1.12, 7.58, 16.595], [8.723, 1.488, 21.913], [1.88, 9.927, 19.435], [2.043, 6.558, 18.011], [3.478, 9.507, 23.677], [10.477, 7.063, 23.729], [7.924, 10.0, 17.582], [6.683, 1.385, 18.275], [5.231, 9.456, 21.72], [5.224, 1.484, 21.916], [7.254, 8.394, 15.259], [8.727, 8.209, 23.303], [6.973, 5.62, 22.203], [9.911, 5.327, 19.968], [7.26, 8.263, 19.74], [3.473, 0.371, 22.199], [6.964, 4.253, 23.68], [1.73, 9.456, 21.716], [2.301, 1.35, 12.282], [5.22, 2.959, 23.305], [6.754, 0.195, 20.018], [6.902, 2.931, 19.75], [5.345, 9.102, 19.642], [8.715, 4.208, 21.722], [6.978, 7.061, 23.731], [1.721, 4.206, 21.719], [6.274, 6.969, 16.518], [10.466, 4.253, 23.676], [3.469, 4.256, 23.677], [7.639, 6.06, 14.579], [2.335, 3.298, 17.423], [8.721, 1.506, 18.905], [0.374, 3.053, 14.103], [6.454, 1.615, 16.313], [3.175, 3.59, 11.19], [7.63, 7.595, 13.526], [8.631, 9.616, 15.934], [6.678, 0.534, 13.51], [5.136, 10.318, 17.955], [7.289, 1.561, 14.81], [3.193, 1.128, 16.218], [0.072, 0.114, 20.158], [3.822, 10.105, 16.769], [3.838, 7.948, 14.24], [3.985, 3.672, 17.05], [10.421, 6.092, 16.266], [2.346, 7.508, 15.042], [8.795, 0.764, 15.174], [4.429, 9.252, 15.362], [6.196, 4.821, 12.65], [4.455, 5.218, 17.824], [3.556, 6.703, 18.789], [10.246, 8.997, 16.164], [3.101, 8.474, 12.582]]}, "structure_after_r2SCAN": {"cell_angstrom": [10.5, 10.5, 29.0], "elements": "O Si O O Si O O O Si O O O Si Si O O Si O O Si Si Si O O O O O O O Si Si O O Si O Si Si O Si O O O O O O O Si O O Si O Si O Si O Si O O O Si O O O Si O O Si Si O O O O O O Hf O O Hf O Hf O Hf O O Hf O O O O O O Hf O O Hf Hf O O Hf O Hf O O O O O O Hf Hf Hf O Hf O Hf Hf O Hf O O O O Hf O O O Hf Hf O O Hf O O O Hf O O Hf O O O Hf O O O O O Ge O O Ge Ti O O Ge O O Ge Ti Ge O O O O O O Ge O O", "tags": "111010011110011110000000011011011100110100001000111110100110100100001011222122221211212122112121111122112111112221121122112212211222121112221221111111111111111111111111", "positions_angstrom": [[0.508, 7.686, 12.296], [9.915, 8.88, 12.123], [5.972, 6.136, 9.138], [5.727, 4.44, 7.357], [2.025, 7.655, 11.714], [9.86, 3.636, 5.958], [4.069, 10.345, 7.696], [7.146, 8.033, 10.274], [0.719, 1.138, 11.905], [6.708, 3.619, 9.505], [5.939, 8.178, 12.608], [3.89, 1.062, 5.354], [5.192, 7.603, 6.142], [6.138, 0.949, 11.913], [1.079, 5.112, 10.329], [3.251, 5.758, 9.086], [1.698, 6.227, 9.303], [2.062, 2.992, 5.706], [9.553, 6.292, 6.116], [6.739, 4.906, 8.515], [4.602, 10.347, 6.151], [10.162, 10.208, 6.583], [0.714, 2.523, 7.894], [4.682, 3.587, 5.269], [3.867, 2.398, 7.612], [8.798, 9.106, 13.306], [9.333, 4.329, 14.217], [0.279, 1.008, 5.786], [8.876, 2.219, 9.076], [8.41, 8.578, 9.449], [3.622, 2.554, 5.992], [1.776, 7.664, 10.069], [4.909, 2.008, 12.053], [5.808, 8.536, 11.019], [6.201, 0.14, 6.318], [4.479, 6.776, 8.985], [1.98, 4.775, 11.683], [0.607, 1.425, 10.3], [4.22, 1.172, 8.638], [3.588, 1.316, 10.028], [7.399, 4.626, 5.381], [4.439, 8.884, 5.444], [8.222, 4.952, 7.828], [5.248, 6.187, 5.347], [7.343, 1.647, 11.099], [1.017, 6.368, 7.823], [5.783, 4.693, 5.765], [9.318, 7.638, 8.451], [1.279, 4.259, 13.016], [1.658, 2.19, 16.633], [4.861, 7.914, 17.842], [3.446, 2.164, 11.476], [0.423, 10.145, 12.298], [8.778, 4.847, 6.282], [5.683, 10.178, 10.981], [7.301, 9.563, 6.821], [8.658, 9.953, 6.042], [10.225, 2.102, 12.713], [2.685, 6.185, 12.056], [10.303, 7.266, 7.207], [6.992, 3.375, 13.792], [10.142, 0.188, 8.137], [4.367, 7.405, 7.512], [7.949, 2.865, 10.236], [7.586, 9.566, 8.424], [0.325, 8.695, 6.553], [10.347, 1.604, 8.905], [0.586, 2.57, 6.278], [8.76, 3.949, 11.07], [6.732, 8.081, 6.419], [9.387, 9.157, 10.586], [4.567, 7.921, 10.147], [8.442, 9.793, 21.409], [4.942, 7.07, 21.609], [1.443, 8.545, 22.994], [9.676, 8.622, 18.819], [3.184, 2.149, 23.418], [10.189, 0.708, 21.888], [4.935, 4.541, 21.412], [10.189, 5.957, 21.895], [4.735, 3.129, 17.951], [4.944, 8.544, 22.999], [2.282, 9.514, 17.168], [1.161, 1.297, 17.842], [6.69, 0.706, 21.896], [3.134, 8.547, 19.499], [6.688, 2.146, 23.423], [6.672, 5.907, 19.712], [10.192, 9.84, 23.362], [1.44, 7.07, 21.606], [8.848, 4.237, 17.55], [8.412, 7.131, 19.158], [1.439, 1.821, 21.602], [7.87, 6.899, 17.227], [8.436, 3.293, 22.999], [5.172, 4.679, 19.323], [3.252, 0.557, 19.783], [4.84, 6.813, 14.723], [8.048, 5.014, 12.574], [3.999, 3.985, 15.009], [1.436, 3.292, 22.996], [6.695, 9.84, 23.372], [0.628, 2.464, 15.386], [6.423, 5.073, 16.133], [3.192, 7.4, 23.418], [8.48, 6.901, 12.195], [3.494, 5.833, 19.774], [8.675, 3.675, 19.396], [8.505, 10.25, 19.212], [5.58, 4.893, 14.261], [10.188, 2.146, 23.419], [3.19, 5.957, 21.893], [8.441, 7.071, 21.608], [8.668, 5.356, 15.994], [0.964, 7.912, 16.245], [8.439, 1.823, 21.606], [1.616, 10.245, 19.157], [1.811, 6.868, 17.669], [3.194, 9.843, 23.37], [10.193, 7.398, 23.423], [7.684, 10.314, 17.276], [6.435, 1.741, 17.988], [4.947, 9.791, 21.413], [4.94, 1.819, 21.609], [7.084, 8.558, 15.142], [8.443, 8.544, 22.996], [6.689, 5.956, 21.897], [9.669, 5.668, 19.711], [6.983, 8.624, 19.434], [3.189, 0.707, 21.892], [6.68, 4.589, 23.373], [1.446, 9.792, 21.409], [2.28, 1.435, 12.281], [4.936, 3.294, 22.998], [6.478, 0.555, 19.718], [6.719, 3.338, 19.379], [5.066, 9.459, 19.356], [8.43, 4.543, 21.415], [6.694, 7.396, 23.424], [1.436, 4.541, 21.412], [6.039, 7.095, 16.404], [10.182, 4.588, 23.369], [3.185, 4.592, 23.37], [7.474, 6.231, 14.365], [2.135, 3.686, 17.104], [8.464, 1.807, 18.594], [0.172, 3.258, 13.941], [6.248, 1.992, 16.023], [3.097, 3.693, 11.194], [7.523, 7.832, 13.473], [8.458, 9.898, 15.692], [6.518, 0.589, 13.416], [4.911, 10.667, 17.659], [7.124, 1.819, 14.566], [2.998, 1.492, 15.95], [-0.201, 0.46, 19.859], [3.607, 10.453, 16.48], [3.788, 8.238, 14.035], [3.794, 4.03, 16.73], [10.22, 6.483, 15.809], [2.249, 7.81, 14.748], [8.643, 1.075, 14.943], [4.267, 9.626, 15.077], [6.115, 5.2, 12.353], [4.309, 5.609, 17.453], [3.296, 7.059, 18.501], [10.088, 9.362, 16.023], [3.088, 8.691, 12.331]]}, "run_times": ["melt and quench of 2 cells with the learned potential PET-MAD, 64 runs (168 atoms): 2,478 to 6,967 s each on 4 vCPUs (AMD EPYC, Intel Xeon).", "r²SCAN relaxation, 127 runs (168 atoms): 91 to 1,007 s each on 16 vCPUs (AMD EPYC, Intel Xeon).", "HSE06 single point, 4 runs (168 atoms): 656 to 1,028 s each on 16 vCPUs (AMD EPYC, Intel Xeon)."]}